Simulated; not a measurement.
{"formula": "Cd2Sn3O8", "space_group": "C2/m", "property": "orbital make-up of the electronic states", "method": {"name": "r²SCAN, with Löwdin's projections of the states", "program": "our DFT code", "known_error": "In our tests on 61 crystals, our DFT code and VASP agreed within 0.05 eV on a centre and 1 point on a share nine times in ten, but another choice of orbitals often changes a share by 10 to 60% of itself, and typically moves a centre by 0.1 eV, or by 0.3 for an early metal's d and 0.7 for a metal's p."}, "notes": ["Our DFT code projects the states on free atoms' orbitals, made orthogonal by Löwdin's method, and our own script averages over energy, so counts and shares are approximate.", "A shell's centre is the mean energy of the middle 80% of its filled states, over all its element's atoms, and its marks are the means around their 10% and 90% points. Its count includes its share of the bonds, so a formally empty shell has one too.", "What a shell has below the lowest energy that is counted, as in the 2s bands of N, O and F, is left out, so its count can be short.", "In our tests against measurement (in arXiv:1505.05245 and arXiv:2007.11150), r²SCAN put the d states of Zn and Cd 1.6 to 3.2 eV too high.", "Energies are from the valence-band top, and states are counted down to −12 eV, or −17 for Cd 4d and Sn 5s. A shell may have gaps between its marks, so its centre is a mean and needn't be a level. Weight in a distant band can pull a mark far out, and the centre too.", "The shares of the highest filled and the lowest empty state are means over any states that are degenerate with them. Those within 0.3 eV can differ, since a flatter band nearby can outweigh that state.", "These states are calculated without spin–orbit coupling, which would split Sn 5p.", "The remaining notes are on the crystal's structure and ground state.", "The gap of an oxide of Zn, Cd, In or tetravalent Sn in r²SCAN is often half the real one."], "caution": "Some of these results are doubtful; see the notes after them.", "structure": {"cell": {"a": 10.9, "b": 6.31, "c": 5.377, "beta": 107.23}, "sites": [["Cd", "4i", 0.2858, 0, 0.867], ["Sn", "2a", 0, 0, 0], ["Sn", "4h", 0, 0.2588, 0.5], ["O", "4i", 0.1005, 0, 0.3953], ["O", "4i", 0.3939, 0, 0.5807], ["O", "8j", 0.1122, 0.222, 0.8841]], "relaxed_in": "r²SCAN", "starting_structure": "a calculated one from the Alexandria database"}, "values": {"filled_shells": {"Cd 4d": {"electrons_per_atom": 10.0, "centre_eV": -6.04, "lower_mark_eV": -6.6, "upper_mark_eV": -4.4}, "Sn 5s": {"electrons_per_atom": 0.7, "centre_eV": -6.08, "lower_mark_eV": -7.0, "upper_mark_eV": -4.6}, "Sn 5p": {"electrons_per_atom": 0.9, "centre_eV": -3.42, "lower_mark_eV": -5.1, "upper_mark_eV": -1.9}, "O 2p": {"electrons_per_atom": 5.1, "centre_eV": -2.13, "lower_mark_eV": -5.4, "upper_mark_eV": -0.4}}, "shares_within_0.3_eV_of_the_valence_band_top_percent": {"O 2p": 93, "Cd 4d": 5, "the rest": 2}, "shares_within_0.3_eV_of_the_conduction_band_bottom_percent": {"Sn 5s": 28, "O 2p": 10, "Sn 5p": 1, "the rest": 61}, "shares_of_the_highest_filled_state_percent": {"O 2p": 91, "Cd 4d": 8, "the rest": 1}, "shares_of_the_lowest_empty_state_percent": {"Sn 5s": 29, "O 2p": 5, "the rest": 66}}, "ground_state": {"method": "r²SCAN", "program": "our DFT code", "energy_above_hull_meV_per_atom": 41, "magnetic_order": "none"}, "notes_on_the_results": {"notes": ["The rest of the states lies in shells that aren't named, such as most elements' outer s, or in no orbital, as between the atoms. At the conduction-band bottom it is so large that the named shells are a poor description. Most metals' empty p shells aren't projected on, so their neighbours' counts and shares take in part of that weight."]}, "run_times": {"this_property": ["Our DFT code, r²SCAN single point with density of states (13 atoms, 5×5×5 k-mesh, 11×11×11 k-mesh for the density of states): 36 s on 16 vCPUs (Intel Xeon)."]}}